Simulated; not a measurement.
{"material": "amorphous N₅₀Si₅₀ at 3.029 g/cm³", "nominal_atomic_percent": {"N": 50.0, "Si": 50.0}, "how_its_cells_were_made": "Learned potentials (NEPs) cooled 6 melts of about 100 atoms (starting temperature 3900 to 4400 K) at 7.4 to 490 K/ps, at the stated density. Of several coolings of each, the amorphous one of lowest energy was annealed by the learned potential PET-MAD. The amorphous ones were 5 from NEP89 and 1 from the NEP fitted to PBEsol. VASP, in r²SCAN+rVV10 without spin, then relaxed each glass's atoms at 0 K. Springs hindered gas molecules from forming while it was hot. The density is an input. So fast a quench leaves far more dangling bonds than a real film has, and the composition may really crystallise or unmix.", "cells": 6, "density": {"method": "It's an input.", "g_per_cm3": 3.03}, "pressure": {"method": "The static pressure at that density, in r²SCAN+rVV10 by our DFT code.", "known_error": "It was within 1.5 GPa of VASP's in 19 films. It depends on the quench, and isn't a prediction of a deposited film's stress.", "gpa": -0.3}, "thermal_conductivity": {"method": "Calculated by the harmonic theory of Allen and Feldman, in r²SCAN+rVV10 without spin, by our plane-wave PAW DFT code. That relaxed each cell's atoms again at its volume, to 0.003 eV/Å, and found its force constants by perturbation theory, at 500 eV and the k-point (¼, ¼, ¼). They were interpolated to 4×4×4 wavevectors, with the long-ranged forces of the Born charges. A mode's diffusivity sums its couplings to the others by the heat flux, and we gave that sum's delta function a Gaussian's standard deviation of 1.7 meV, which is four spacings of the lower half of the modes. The modes have Bose–Einstein statistics, and the structure is frozen at every temperature. Anharmonicity, the long free paths of sound waves, any electrons' heat and a film's interfaces are left out.", "known_error": "It failed its check, and can read far too low. For 17 films of silicon nitride, silicon and carbon at room temperature, it gave a median 0.7 of the measured value, and 0.4 to 1.0 for eight in ten. It told them apart no better than one constant does. Hydrogenated silicon came out at a third of the measured value, and a bulk diamond-like carbon at under a tenth. Three carbon films read 0.8 to 1.5 at room temperature, and 0.4 to 0.9 at 100 K.", "numerical_tests": "In tests on ten networks' cells, more k-points moved the value at 300 K by 1% or less, and the Born charges' forces by up to 3%. Twice the atoms raised silicon's by 11%. VASP's force constants, with our own sum, agreed within about 1% in one cell.", "cautions": ["Some of these results are doubtful; see the notes after them."], "at_300_k_w_per_m_k": 1.35, "its_standard_error_over_the_cells": 0.02, "by_cell_at_300_k_w_per_m_k": {"1": 1.3, "2": 1.31, "3": 1.44, "4": 1.38, "5": 1.32, "6": 1.37}, "thermal_diffusivity_at_300_k_mm2_per_s": 0.642, "by_temperature_w_per_m_k": {"100 K": 0.517, "150 K": 0.829, "200 K": 1.06, "250 K": 1.23, "300 K": 1.35, "400 K": 1.51, "500 K": 1.61, "600 K": 1.66}, "notes_on_the_results": {"cautions": ["In cells 3 and 4, halving or doubling the Gaussian changes the value at 300 K by 11 to 12%.", "In every cell, halving or doubling the Gaussian changes the value at 100 K by 16 to 27%."]}}, "minimum_thermal_conductivity": {"method": "Cahill and Pohl's formula, for comparison, with the speeds of sound from Voigt's averages of VASP's r²SCAN+rVV10 elastic constants. For those a learned potential proposed how the ions follow a strain.", "known_error": "For 17 films, the value at 300 K was a median 0.75 of the measured one, and 0.55 to 1.5 for eight in ten. It told them apart no better than one constant does.", "longitudinal_and_transverse_speeds_km_per_s": [10.0, 5.82], "at_300_k_w_per_m_k": 1.6, "at_high_temperature_w_per_m_k": 2.4}, "thermodynamics": {"method": "Our harmonic sums over the same r²SCAN+rVV10 modes of our DFT code, at constant volume.", "known_error": "They weren't checked against measurements. They leave out anharmonicity, expansion, the glass transition and the configurational entropy.", "heat_capacity_j_per_g_k": {"100 K": 0.169, "150 K": 0.326, "200 K": 0.47, "250 K": 0.594, "300 K": 0.696, "400 K": 0.845, "500 K": 0.941, "600 K": 1.0}, "vibrational_entropy_at_300_k_j_per_k_and_mole_of_atoms": 11.0, "zero_point_energy_mev_per_atom": 103.0}, "vibrations": {"method": "Our sums over the same harmonic r²SCAN+rVV10 modes and Allen–Feldman diffusivities of our DFT code, with the cells pooled. A participation ratio is 1 where all atoms share a mode's energy equally.", "known_error": "They weren't checked against measurements. In four cells of various glasses, VASP's wavenumbers agreed within about 5 cm⁻¹ (root mean square). So small a cell describes the lowest band poorly, and overstates a localised mode's participation ratio.", "columns": ["per cent of the modes", "their mean diffusivity in mm²/s", "per cent of the conductivity at 300 K", "their mean participation ratio at Γ", "per cent of the infrared intensity at Γ, by the Born charges of every cell"], "by_wavenumber_per_cm": {"0 to 100": [0.8, 3.587, 7.6, 0.07, 0.1], "100 to 200": [7.5, 1.085, 20.5, 0.42, 0.6], "200 to 300": [13.1, 0.79, 24.3, 0.5, 1.3], "300 to 400": [14.8, 0.679, 21.2, 0.5, 3.0], "400 to 500": [12.9, 0.525, 12.5, 0.47, 6.8], "500 to 600": [9.9, 0.45, 6.8, 0.42, 5.2], "600 to 700": [9.0, 0.281, 3.2, 0.33, 7.2], "700 to 800": [7.2, 0.126, 0.9, 0.17, 22.5], "800 to 900": [10.5, 0.174, 1.4, 0.21, 29.5], "900 to 1000": [9.0, 0.219, 1.2, 0.2, 15.8], "1000 to 1100": [4.4, 0.207, 0.4, 0.12, 6.6], "1100 to 1200": [1.0, 0.063, 0.0, 0.03, 1.2], "1200 to 1300": [0.1, 0.002, 0.0, 0.02, 0.1]}}, "dielectric_response": {"method": "Perturbation theory in r²SCAN+rVV10 by our DFT code, on a shifted 2×2×2 mesh, with the ions' part from the harmonic modes at Γ. One soft mode can dominate that part in a cell, so these are medians over every cell.", "known_error": "These weren't checked against measurements, and defect levels in a quenched cell's gap can inflate them. In 16 cells the electronic constant was a median 7% above that of a method in VASP, and the static one 11%.", "electronic_dielectric_constant": 6.17, "static_dielectric_constant": 11.4, "mean_born_charges_e": {"N": -2.78, "Si": 2.78}}, "run_times": ["r²SCAN+rVV10 relaxation, perturbation theory with a field and Allen–Feldman sums in our DFT code, 6 runs (100 atoms): 522 to 656 s each on 16 vCPUs (AMD EPYC)."]}